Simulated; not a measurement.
{"formula": "AlAs", "space_group": "F-43m", "property": "sound speeds, the Debye temperature, and rough estimates of the thermal conductivity", "method": {"name": "Christoffel's equation for sound, starting from the crystal as relaxed in LAK", "program": "VASP 6.6.1", "run_in": "LAK", "by_quantity": ["Debye temperature, longitudinal speed of sound, transverse speed of sound: LAK, from the elastic constants"], "in_general": "The elastic constants, from strained cells in the ground state's own method, give the speeds and the Debye temperature. Cahill's model gives the conductivity of a glass, and Slack's formula a rough one for the crystal, with no scattering calculated and the anharmonicity guessed from Poisson's ratio. In our test on 51 measured crystals, with r²SCAN's elastic constants, Slack's was typically off by a factor of 2.6, either way. The ground state's own program gives the stresses. Our own scripts fit the elastic constants to them, and apply the published formulas."}, "values": {"longitudinal_sound_speed_of_a_polycrystal_in_km/s": 6.16, "shear_sound_speed_of_a_polycrystal_in_km/s": 3.65, "Debye_mean_of_the_sound_speeds_in_km/s": 4.01, "highest_sound_speed_in_any_direction_in_km/s": 6.53, "lowest_sound_speed_in_any_direction_in_km/s": 3.05, "acoustic_impedance_of_a_polycrystal_in_MRayl": 22.1, "Debye_temperature_from_the_elastic_constants_in_K": 417, "least_lattice_thermal_conductivity_at_300_K_by_Cahill's_model_in_W/(m_K)": 0.81, "lattice_thermal_conductivity_at_300_K_by_Slack's_formula_in_W/(m_K)": 36.2}, "structure": {"cell": {"a": 5.732}, "sites": [["Al", "4a", 0, 0, 0], ["As", "4c", 0.25, 0.25, 0.25]], "relaxed_in": "LAK", "starting_structure": "a measured one from the Crystallography Open Database"}, "notes_on_the_results": {"notes": ["Sound, from the elastic constants by VASP's LAK: in a polycrystal 6.16 km/s lengthwise and 3.65 in shear, from a bulk modulus of 72.6 GPa, a shear modulus of 47.8 GPa and a density of 3.59 g/cm³. Its acoustic impedance is 22.1 MRayl.", "The three waves' speeds in km/s are 5.71, 4.11 and 4.11 along a. Over all directions they range from 3.05 to 6.53.", "Debye temperature: 417 K, from a mean speed of 4.01 km/s, which is over the single crystal's directions and weights the slowest waves most.", "Cahill's model gives 0.81 W/(m K) at 300 K for the conductivity that its lattice would have as a glass, which is roughly the least that it could have.", "Slack's formula gives 36 W/(m K) at 300 K, for 2 atoms in the primitive cell and a Grüneisen parameter of 1.41, which is only guessed from Poisson's ratio, 0.23. No scattering of phonons was calculated."]}, "run_times": {"this_calculation": ["The learned potential PET-OMat, finite-difference Hessian to precondition DFT's relaxation, 2 runs (2 atoms): 8 to 9 s each on 4 vCPUs (AMD EPYC).", "VASP, LAK relaxation in a fixed cell for the elastic constants, 2 runs (2 atoms, 7×7×7 k-mesh, 3 steps): 52 s each on 4 vCPUs (AMD EPYC).", "Together these used 8.1 vCPU-minutes."]}}